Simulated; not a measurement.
{"title": "On NiCl₂(10-14), one Ni atom takes 2 CF₃COO in exchange for the surface's halide", "sort": "ligand exchange", "process": "A model of a step in thermal atomic layer etching. Materials and reagents are varied systematically, so this pair needn't be a known or workable etch.", "surface": "NiCl₂(10-14). The reacting atom is one of the top Ni atoms, chosen for its low coordination. It starts with 5 Cl as neighbours, of which no Cl is terminal.", "notation": "Each energy is that of its equation's right side less the left, so it's negative where energy is released. What isn't in square brackets is a gas.", "series": [{"series": "On chlorides, heavier halides and chlorinated surfaces, a metal atom takes 2 CF₃COO in exchange for the surface's halide", "what_changes": "the surface", "here": "NiCl₂(10-14)"}, {"series": "On the (10-14) face of a dichloride of the CdCl₂ type, a metal atom takes 2 CF₃COO in exchange for the surface's halide", "what_changes": "the compound", "here": "NiCl₂"}, {"series": "On NiCl₂(10-14), one Ni atom takes 2 of an anionic ligand in exchange for the surface's halide", "what_changes": "the ligand", "here": "CF₃COO"}, {"series": "On NiCl₂(10-14), one Ni atom takes one CF₃COO after another", "what_changes": "their number", "here": 2}, {"series": "On chlorides, heavier halides and chlorinated surfaces, a metal atom takes as many CF₃COO as its valence", "what_changes": "the surface", "here": "NiCl₂(10-14)"}], "method": {"slab": "The slab was cut from the crystal, at r²SCAN+rVV10's lattice, as a stoichiometric and nonpolar one whose ending the learned potential PET-MAD chose. Both its sides were relaxed in r²SCAN+rVV10 before its lowest atoms were held. Its ions start in high spin, all parallel. The searches for lower electronic states keep that order, and no Hubbard U is used. For this record DFT relaxed all but the 18 held atoms of the slab's 72 (Ni₂₄Cl₄₈), in a periodic cell of 12.48 by 12.48 Å at 112° (1.44 nm²) that is 27.5 Å high.", "dft": "Plane-wave PAW DFT in our DFT code, with a cutoff of 570 eV (around which the plane waves fade out), the Γ point alone, Gaussian smearing of 0.02 eV and a dipole correction. Each gas is one molecule in a box, at the same cutoff. Structures were converged on r²SCAN+rVV10's own forces, to 0.03 eV/Å unless a doubt says otherwise, by our optimiser, in which a learned potential only chooses the next point. Each energy is then a single point with a search for lower electronic states, magnetic ones included. The values in HSE06-D3(BJ), rev-vdW-DF2, RPBE and ωB97M-V are such single points on r²SCAN+rVV10's structures, and not those methods' own minima or saddles. RPBE has no dispersion term, so can put a state that dispersion binds, as it does a large adsorbed molecule, far too high.", "search": "Each changed surface was searched with the potential PET-MAD-S 1.6, learned from r²SCAN without spin, with D3(BJ) added, in 144 to 480 relaxations from random starts, short hot dynamics, ligands placed anew and hops of anions. That potential was shown Mg in place of Ni, and Zn for the reacting atom. The lowest forms were then annealed and ranked again by a second learned potential, for further starts. Only forms in which every ligand is whole and bonded to the reacting atom, and no other metal atom has moved by over 1.6 Å, were counted. Those counts include a deeper search, from new starts and with more moves of anions, for the surface with 2 CF₃COO on its Ni atom and 2 Cl fewer and the surface without its Ni atom and 2 Cl. The vacancy was also searched without the limit on moves, which gained 0.1 eV at most. Molecules' shapes and spins were searched with the learned potential OrbMol-v2. DFT relaxed the lowest one or few of each, and its own lowest is given. A lower form may exist.", "crystal": "The bulk crystal is NiCl₂ in the space group R-3m, relaxed in r²SCAN+rVV10, with a 7×7×7 mesh of k-points. It starts as a ferromagnet, and its largest moment in μB ends at 1.7 in HSE06-D3(BJ), 1.5 in RPBE, 1.4 in rev-vdW-DF2, 1.6 in r²SCAN+rVV10 and 1.7 in ωB97M-V."}, "known_errors": ["This sort missed our check against the temperatures at which chlorosilanes and TiCl₄ begin to etch fluoride powders, which tests only an order. Over 17 cases, the energy of an atom's whole removal from one flat face in r²SCAN+rVV10 put 28 of 38 like pairs (74%) in the measured order, where the mark was 75% and chance gives 50%. Those cases rest on seven slabs, and no other ligand or sort of surface was tested.", "A search with twice the effort and another seed led DFT to a form of one of the changed surfaces over 0.1 eV lower in 11 of 46 repeated cases (by up to 1.33 eV). Those repeats were made without any deeper search. On halides, slabs with 1.5 to 2.1 times the atoms changed 12 cases' energies by 0.076 eV on average (2.1% of their mean size), and by at most 0.22. VASP, on the same structures and where it found the same total moments, changed 26 cases' energies by 0.035 eV on average (1.3% of their mean size), and by at most 0.18. A finer k-mesh changed 24 cases' energies by 0.007 eV on average (0.2% of their mean size), and by at most 0.08.", "With two or more ligands on the atom, one search alone can miss a far lower form. ", "Molecules and crystals passed our check of the changes between like cases, against measured or tabulated enthalpies, which include the vibrations that these energies lack. r²SCAN+rVV10's mean errors, with their shares of the enthalpies' mean size, were 0.17 eV (5%) for 19 sublimations of halides, 0.10 eV (9%) for 13 gaseous dimers and adducts, 0.31 eV (33%) for 9 gas reactions that each exchange two to four F for Cl (half of it from InF₃ alone) and 0.33 eV (35%) for 4 reactions that form gaseous acetylacetonates. In the first two groups its values mostly lie above the enthalpies. On r²SCAN+rVV10's structures the four shares were 4, 8, 50 and 52% in HSE06-D3(BJ); 11, 10, 39 and 46% in rev-vdW-DF2; 43, 42, 41 and 53% in RPBE; 4, 5, 35 and 24% in ωB97M-V.", "Energies are electronic ones, extrapolated to no smearing, with no zero-point, thermal or entropy terms and no spin–orbit coupling. They hold for this slab and coverage, and the slab's size wasn't varied for this case.", "These are differences between minima. No barrier was calculated, nor any decomposition of the ligands, and each gas is the one written molecule, though some would condense or form larger ones."], "values": [{"quantity": "energy to take up the last ligand from its acid", "definition": "[the surface with 1 CF₃COO on its Ni atom and 1 Cl fewer] + CF₃COOH → [the surface with 2 CF₃COO on its Ni atom and 2 Cl fewer] + HCl", "eV": {"r²SCAN+rVV10": 0.17, "HSE06-D3(BJ)": 0.39, "rev-vdW-DF2": 0.33, "RPBE": 0.74, "ωB97M-V": 0.15}, "agreement": "The 4 methods with dispersion agree on the sign, and span 0.24 eV, or 141% of r²SCAN+rVV10's value. RPBE, without dispersion, has the same sign as r²SCAN+rVV10."}, {"quantity": "energy for the atom to leave with its ligands", "definition": "[the surface with 2 CF₃COO on its Ni atom and 2 Cl fewer] → [the surface without its Ni atom and 2 Cl] + Ni(CF₃COO)₂", "eV": {"r²SCAN+rVV10": 3.33, "HSE06-D3(BJ)": 2.88, "rev-vdW-DF2": 2.65, "RPBE": 0.67, "ωB97M-V": 3.37}, "agreement": "The 4 methods with dispersion agree on the sign, and span 0.72 eV, or 22% of r²SCAN+rVV10's value. RPBE, without dispersion, has the same sign as r²SCAN+rVV10."}, {"quantity": "energy for the atom to leave as its plain halide", "definition": "[the starting surface] → [the surface without its Ni atom and 2 Cl] + NiCl₂", "eV": {"r²SCAN+rVV10": 3.42, "HSE06-D3(BJ)": 3.31, "rev-vdW-DF2": 2.75, "RPBE": 1.39, "ωB97M-V": 3.47}, "agreement": "The 4 methods with dispersion agree on the sign, and span 0.72 eV, or 21% of r²SCAN+rVV10's value. RPBE, without dispersion, has the same sign as r²SCAN+rVV10."}, {"quantity": "energy of the whole removal from this site", "definition": "[the starting surface] + 2 CF₃COOH → [the surface without its Ni atom and 2 Cl] + Ni(CF₃COO)₂ + 2 HCl", "eV": {"r²SCAN+rVV10": 3.77, "HSE06-D3(BJ)": 3.75, "rev-vdW-DF2": 3.43, "RPBE": 2.19, "ωB97M-V": 3.79}, "agreement": "The 4 methods with dispersion agree on the sign, and span 0.36 eV, or 10% of r²SCAN+rVV10's value. RPBE, without dispersion, has the same sign as r²SCAN+rVV10."}, {"quantity": "energy of the whole removal from the bulk crystal", "definition": "[one Ni atom's share of the bulk crystal] + 2 CF₃COOH → Ni(CF₃COO)₂ + 2 HCl", "eV": {"r²SCAN+rVV10": 2.96, "HSE06-D3(BJ)": 3.01, "rev-vdW-DF2": 2.71, "RPBE": 1.69, "ωB97M-V": 2.94}, "agreement": "The 4 methods with dispersion agree on the sign, and span 0.30 eV, or 10% of r²SCAN+rVV10's value. RPBE, without dispersion, has the same sign as r²SCAN+rVV10."}], "notes": ["With 2 CF₃COO, a form with a ligand on a neighbouring atom may lie lower.", "For Ni(CF₃COO)₂, a form whose total moment is 2 μB smaller lies only 0.06 eV higher in r²SCAN+rVV10. The other methods didn't calculate it."], "states": {"about": "All of these are r²SCAN+rVV10's, unless a key names another method. An atom's number is its place in the cell, and a bonded neighbour is any atom within about 1.3 times the sum of the covalent radii. Atoms' moments are Hirshfeld's. A slab's gap and edges are those of the whole thin slab at its k-points, surface states and underside included, so they aren't the material's own. Where a molecule has no bound empty level, its LUMO is a state of its box. The dipole is the whole cell's, and is positive where its positive end is on top. Numbers differ from state to state. Positions are those of the reacting atom, its ligands and their bonded neighbours, or of the atoms around a vacancy, with the vacuum along +z.", "each": [{"state": "the starting surface", "formula": "Ni₂₄Cl₄₈", "bonded_neighbours_Å": {"Ni23": "Cl61 2.30, Cl66 2.30, Cl48 2.32, Cl58 2.41, Cl57 2.41"}, "bonds_that_tie_it_to_the_surface_Å": {"Ni23": [2.3, 2.3, 2.32, 2.41, 2.41]}, "bader_charges_e": {"Ni23": 1.11}, "moments_muB": {"cell": 48.0, "Ni23": 1.62, "sizes on the other Ni": "1.59 to 1.62"}, "gap_eV": {"r²SCAN+rVV10": 1.77, "HSE06-D3(BJ)": 3.66}, "band_edges_from_the_vacuum_eV": {"r²SCAN+rVV10": {"highest_filled": -6.74, "lowest_empty": -4.97}, "HSE06-D3(BJ)": {"highest_filled": -7.54, "lowest_empty": -3.88}}, "dipole_e_Å": 0.0, "positions_Å": "Ni23 9.66 1.98 13.49; Cl48 9.74 2.10 11.17; Cl57 9.17 4.34 13.56; Cl58 12.03 2.41 13.56; Cl61 10.26 -0.20 13.86; Cl66 7.41 1.73 13.87"}, {"state": "the surface with 1 CF₃COO on its Ni atom and 1 Cl fewer", "formula": "Ni₂₄C₂O₂Cl₄₇F₃", "other_starts_relaxed_by_dft_lie_higher_by_eV": [0.0, 0.01, 0.14], "bonded_neighbours_Å": {"Ni23": "O78 2.06, Cl65 2.33, Cl48 2.36, Cl57 2.37, Cl58 2.47"}, "bonds_that_tie_it_to_the_surface_Å": {"Ni23": [2.33, 2.36, 2.37, 2.47]}, "ligands'_bonds_to_metal_atoms_Å": ["CF₃COO: O72–Ni23 2.26, O72–Ni24 2.08, O78–Ni23 2.06"], "rise_from_its_starting_place_Å": 0.09, "bader_charges_e": {"Ni23": 1.18, "O72": -1.22, "O78": -1.17, "sum over the ligands": -0.7}, "moments_muB": {"cell": 48.0, "Ni23": 1.63, "sizes on the other Ni": "1.59 to 1.63"}, "gap_eV": {"r²SCAN+rVV10": 1.74, "HSE06-D3(BJ)": 3.62}, "dipole_e_Å": -0.04}, {"state": "the surface with 2 CF₃COO on its Ni atom and 2 Cl fewer", "formula": "Ni₂₄C₄O₄Cl₄₆F₆", "other_starts_relaxed_by_dft_lie_higher_by_eV": [0.0, 0.05, 0.2], "bonded_neighbours_Å": {"Ni23": "O77 2.04, O78 2.15, Cl48 2.33, Cl57 2.35, Cl58 2.43"}, "bonds_that_tie_it_to_the_surface_Å": {"Ni23": [2.33, 2.35, 2.43]}, "ligands'_bonds_to_metal_atoms_Å": ["CF₃COO: O71–Ni23 2.26, O71–Ni24 2.10, O77–Ni23 2.04", "CF₃COO: O78–Ni23 2.15, O84–Ni22 2.06"], "rise_from_its_starting_place_Å": 0.08, "bader_charges_e": {"Ni23": 1.23, "O71": -1.22, "O77": -1.18, "O78": -1.22, "O84": -1.17, "sum over the ligands": -1.39}, "moments_muB": {"cell": 48.0, "Ni23": 1.64, "sizes on the other Ni": "1.59 to 1.63"}, "gap_eV": {"r²SCAN+rVV10": 1.59, "HSE06-D3(BJ)": 3.48}, "band_edges_from_the_vacuum_eV": {"r²SCAN+rVV10": {"highest_filled": -7.01, "lowest_empty": -5.42}, "HSE06-D3(BJ)": {"highest_filled": -7.86, "lowest_empty": -4.38}}, "dipole_e_Å": -0.21, "positions_Å": "Ni22 6.82 3.92 13.55; Ni23 9.71 2.08 13.57; Ni24 12.61 0.09 13.51; Cl48 9.72 2.09 11.24; Cl57 9.20 4.37 13.57; Cl58 12.12 2.44 13.54; O71 10.58 0.04 14.03; C72 10.37 0.41 15.23; C73 10.88 -0.50 16.36; F74 12.23 -0.34 16.40; F75 10.62 -1.78 16.11; F76 10.38 -0.18 17.54; O77 9.86 1.51 15.52; O78 7.60 1.84 13.81; C79 7.21 2.02 15.02; C80 7.04 0.81 15.96; F81 7.66 -0.28 15.50; F82 5.73 0.53 16.03; F83 7.48 1.06 17.18; O84 6.86 3.13 15.45"}, {"state": "CF₃COOH", "formula": "C₂HO₂F₃", "bonded_neighbours_Å": {"H1": "O2 0.97"}, "bader_charges_e": {"H1": 0.61, "O8": -1.18}}, {"state": "HCl", "formula": "HCl", "bonded_neighbours_Å": {"H1": "Cl2 1.28"}, "bader_charges_e": {"H1": 0.29, "Cl2": -0.29}}, {"state": "the surface without its Ni atom and 2 Cl", "formula": "Ni₂₃Cl₄₆", "other_starts_relaxed_by_dft_lie_higher_by_eV": [0.0, 1.11], "bonded_neighbours_Å": {"Cl47": "Ni19 2.32, Ni16 2.32", "Cl57": "Ni23 2.20, Ni19 2.41", "Cl56": "Ni22 2.20, Ni16 2.41", "Ni23": "Cl57 2.20, Cl59 2.24, Cl60 2.29, Cl58 2.30", "Ni22": "Cl56 2.20, Cl63 2.24, Cl54 2.29, Cl45 2.29", "Cl59": "Ni23 2.24, Ni17 2.34", "Ni21": "Cl52 2.36, Cl53 2.37, Cl55 2.38, Cl58 2.40, Cl33 2.40, Cl60 2.44", "Ni17": "Cl61 2.29, Cl33 2.32, Cl59 2.34, Cl48 2.39, Cl60 2.41"}, "moments_muB": {"cell": 46.0, "sizes on the other Ni": "1.59 to 1.64"}, "gap_eV": {"r²SCAN+rVV10": 1.41, "HSE06-D3(BJ)": 3.27}, "dipole_e_Å": 0.2, "positions_Å": "Ni17 15.47 -1.84 13.50; Ni21 15.00 0.59 11.11; Ni22 6.77 4.25 13.47; Ni23 12.85 0.17 13.47; Cl47 9.73 2.09 11.12; Cl56 8.97 4.28 13.61; Cl57 12.05 2.21 13.61; Cl59 13.18 -2.00 13.97"}, {"state": "Ni(CF₃COO)₂", "formula": "NiC₄O₄F₆", "other_starts_relaxed_by_dft_lie_higher_by_eV": [0.06, 0.12], "bonded_neighbours_Å": {"Ni1": "O2 1.97, O15 1.97, O9 2.02, O8 2.02, C3 2.29, C10 2.29"}, "bader_charges_e": {"Ni1": 1.26, "O2": -1.18, "O8": -1.16, "O9": -1.16, "O15": -1.18}, "moments_muB": {"molecule": 2.0, "Ni1": 1.67}, "homo_lumo_gap_eV": {"r²SCAN+rVV10": 2.58, "HSE06-D3(BJ)": 4.8}, "positions_Å": "Ni1 10.34 7.60 9.19; O2 9.70 6.99 10.95; C3 8.66 7.69 10.75; C4 7.59 7.74 11.85; F5 7.23 6.51 12.20; F6 8.08 8.37 12.92; F7 6.51 8.40 11.44; O8 8.52 8.33 9.68; O9 11.70 9.09 9.10; C10 11.74 8.83 7.87; C11 12.61 9.68 6.93; F12 11.83 10.50 6.21; F13 13.49 10.41 7.60; F14 13.28 8.89 6.08; O15 11.04 7.90 7.38"}, {"state": "NiCl₂", "formula": "NiCl₂", "bonded_neighbours_Å": {"Ni1": "Cl3 2.04, Cl2 2.04"}, "bader_charges_e": {"Ni1": 0.99, "Cl3": -0.49}, "moments_muB": {"molecule": 2.0, "Ni1": 1.55, "Cl2": 0.22, "Cl3": 0.22}}]}, "run_times": ["r²SCAN+rVV10 relaxation in our DFT code, with the learned potential PET-MAD choosing the steps, 15 runs (69 to 84 atoms): 149 to 1,269 s each on 16 vCPUs (AMD EPYC, Intel Xeon).", "r²SCAN+rVV10 single point in our DFT code, with a search for lower electronic states, 15 runs (69 to 84 atoms): 85 to 319 s each on 16 vCPUs (AMD EPYC, Intel Xeon).", "search for low forms with the learned potential PET-MAD and D3(BJ), 5 runs (69 to 84 atoms): 521 to 1,398 s each on 16 vCPUs (AMD EPYC, Intel Xeon).", "search for low forms with the learned potential PET-MAD and D3(BJ), 3 runs (69 to 72 atoms): 618 to 865 s each on 32 vCPUs (AMD EPYC, Intel Xeon).", "rev-vdW-DF2 single point in our DFT code, with a search for lower electronic states, 5 runs (69 to 84 atoms): 80 to 154 s each on 16 vCPUs (AMD EPYC, Intel Xeon).", "RPBE single point in our DFT code, with a search for lower electronic states, 5 runs (69 to 84 atoms): 42 to 116 s each on 16 vCPUs (AMD EPYC, Intel Xeon).", "HSE06-D3(BJ) single point in our DFT code, with a search for lower electronic states, 3 runs (69 to 72 atoms): 21 to 25 s each on one H200.", "ωB97M-V single point in our DFT code, with a search for lower electronic states, 3 runs (69 to 72 atoms): 49 to 63 s each on one H200.", "anneals by molecular dynamics, and relaxations with a learned potential, and not DFT, 4 runs (69 to 84 atoms): 29 to 121 s each on one shared H100.", "HSE06-D3(BJ) single point in our DFT code, with a search for lower electronic states, 2 runs (78 to 84 atoms): 480 to 516 s each on 16 vCPUs (AMD EPYC).", "ωB97M-V single point in our DFT code, with a search for lower electronic states, 2 runs (78 to 84 atoms): 2,054 to 2,115 s each on 16 vCPUs (AMD EPYC, Intel Xeon).", "search for a molecule's low forms with the learned potential OrbMol-v2, 4 runs (2 to 15 atoms): 9 to 55 s each on 8 vCPUs (AMD EPYC).", "r²SCAN+rVV10 relaxation of a molecule in our DFT code, with the learned potential OrbMol-v2 choosing the steps, 6 runs (2 to 15 atoms): 13 to 719 s each on 16 vCPUs (AMD EPYC, Intel Xeon).", "r²SCAN+rVV10 single point of a molecule in our DFT code, with a search for lower electronic states, 3 runs (2 to 8 atoms): 37 to 88 s each on 8 vCPUs (AMD EPYC).", "rev-vdW-DF2 single point of a molecule in our DFT code, with a search for lower electronic states, 3 runs (2 to 8 atoms): 21 to 54 s each on 8 vCPUs (AMD EPYC).", "RPBE single point of a molecule in our DFT code, with a search for lower electronic states, 3 runs (2 to 8 atoms): 9 to 25 s each on 8 vCPUs (AMD EPYC).", "HSE06-D3(BJ) single point of a molecule in our DFT code, with a search for lower electronic states, 2 runs (3 to 8 atoms): 13 to 15 s each on one H200.", "ωB97M-V single point of a molecule in our DFT code, with a search for lower electronic states, 2 runs (3 to 8 atoms): 19 to 22 s each on one H200.", "HSE06-D3(BJ) single point of a molecule in our DFT code, with a search for lower electronic states (2 atoms): 17 s on 8 vCPUs (AMD EPYC).", "ωB97M-V single point of a molecule in our DFT code, with a search for lower electronic states (2 atoms): 60 s on 8 vCPUs (AMD EPYC).", "r²SCAN+rVV10 single point of a molecule in our DFT code, with a search for lower electronic states, 3 runs (15 atoms): 87 to 602 s each on 16 vCPUs (AMD EPYC, Intel Xeon).", "rev-vdW-DF2 single point of a molecule in our DFT code, with a search for lower electronic states (15 atoms): 149 s on 16 vCPUs (Intel Xeon).", "RPBE single point of a molecule in our DFT code, with a search for lower electronic states (15 atoms): 42 s on 16 vCPUs (Intel Xeon).", "HSE06-D3(BJ) single point of a molecule in our DFT code, with a search for lower electronic states (15 atoms): 256 s on 16 vCPUs (Intel Xeon).", "ωB97M-V single point of a molecule in our DFT code, with a search for lower electronic states (15 atoms): 460 s on 16 vCPUs (Intel Xeon).", "r²SCAN+rVV10 single point of the bulk crystal in our DFT code, with a search for lower electronic states (3 atoms): 4 s on 16 vCPUs (AMD EPYC).", "rev-vdW-DF2 single point of the bulk crystal in our DFT code, with a search for lower electronic states (3 atoms): 5 s on 16 vCPUs (AMD EPYC).", "RPBE single point of the bulk crystal in our DFT code, with a search for lower electronic states (3 atoms): 4 s on 16 vCPUs (AMD EPYC).", "HSE06-D3(BJ) single point of the bulk crystal in our DFT code, with a search for lower electronic states (3 atoms): 46 s on 16 vCPUs (AMD EPYC).", "ωB97M-V single point of the bulk crystal in our DFT code, with a search for lower electronic states (3 atoms): 14 s on one H200."]}